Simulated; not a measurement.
{"formula": "Na4Tl3AgO8", "space_group": "C2/m", "property": "band gap", "method": {"name": "HSE06, without phonons or spin–orbit coupling, but for the values that name the coupling", "program": "dft", "known_error": "In our one test on a compound with trivalent Cu, Ag or Au, the mixed-valent AgO, HSE06's gap was a few tenths of an eV narrower than the measured one, though it often overstates other metals' gaps between d levels."}, "notes": ["Whether the gap is direct is left open, since the calculated cell is nearly 4 copies of a smaller one, whose bands it folds together.", "The change that spin–orbit coupling makes to the gap is from HSE06 made self-consistent with it."], "structure": {"cell": {"a": 11.907, "b": 6.516, "c": 6.558, "beta": 122.93}, "sites": [["Na", "2a", 0, 0, 0], ["Na", "2b", 0, 0.5, 0], ["Na", "4f", 0.25, 0.25, 0.5], ["Tl", "2c", 0, 0, 0.5], ["Tl", "4e", 0.25, 0.25, 0], ["Ag", "2d", 0, 0.5, 0.5], ["O", "4i", 0.2248, 0, 0.1976], ["O", "4i", 0.2339, 0, 0.7409], ["O", "8j", 0.0067, 0.2755, 0.7237]], "relaxed_in": "r²SCAN", "starting_structure": "a calculated one from the Alexandria database"}, "values": {"band_gap_eV": 2.06, "gap_type": null, "least_direct_gap_eV": null, "band_gap_with_spin_orbit_eV": 2.04}, "ground_state": {"method": "r²SCAN", "program": "dft", "energy_above_hull_meV_per_atom": 28, "band_gap_eV": 1.15, "band_gap_with_spin_orbit_eV": 1.14, "magnetic_order": "none"}, "notes_on_the_results": {"notes": ["In hindsight, the test on AgO probably shows no error of HSE06's."]}, "run_times": {"this_property": ["HSE06 single point with band energies, 2 runs (16 atoms): 10 s (16 k-points, bands at 3 k-points) and 31 s (4×4×4 k-mesh, bands at 1 k-point) on 16 vCPUs (Intel Xeon).", "HSE06+SOC single point with band energies (16 atoms, 16 k-points, bands at 3 k-points): 85 s on 16 vCPUs (Intel Xeon).", "Together these used 34 vCPU-minutes."]}}